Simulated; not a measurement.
{"formula": "Tl4SiSe4", "space_group": "C2/c", "property": "band gap", "method": {"name": "HSE06, without phonons or spin–orbit coupling, but for the values that name the coupling", "program": "dft", "known_error": "In our tests on 56 compounds of Tl, Pb or Bi, HSE06 without spin–orbit coupling missed the measured gap by 0.5 eV on average, and was usually too wide."}, "notes": ["The change that spin–orbit coupling makes to the gap is from HSE06 made self-consistent with it.", "HSE06's band edges weren't searched for again with the coupling, so its gap with that may really be narrower.", "In our tests on 16 gaps under 4 eV, HSE06 with the coupling was 0.2 eV narrower than measured on average, and it can be 1 eV narrower in an ionic crystal.", "Coordinates of k are in the reciprocal axes of the conventional cell."], "caution": "The crystal's structure or ground state is in some doubt; see the notes after the results.", "values": {"band_gap_eV": 1.74, "gap_type": "indirect", "valence_top_at": "zone-boundary point k = (1, 0, 0)", "conduction_bottom_at": "zone-boundary point k = (0.5, 0.5, 0)", "least_direct_gap_eV": 1.97, "least_direct_gap_at": "zone-boundary point k = (0.5, 0.5, 0)", "band_gap_with_spin_orbit_eV": 1.53, "least_direct_gap_with_spin_orbit_eV": 1.75}, "measured": ["Measured on Tl4SiSe4 (phase not stated): band gap 1.7 eV."], "structure": {"cell": {"a": 11.65, "b": 7.296, "c": 24.873, "beta": 99.76}, "sites": [["Tl", "4a", 0, 0, 0], ["Tl", "4e", 0, 0.1673, 0.25], ["Tl", "8f", 0.1096, 0.2202, 0.8209], ["Tl", "8f", 0.1916, 0.4606, 0.5006], ["Tl", "8f", 0.1914, 0.1303, 0.6648], ["Si", "8f", 0.063, 0.3786, 0.1235], ["Se", "8f", 0.0165, 0.3528, 0.5768], ["Se", "8f", 0.0981, 0.1987, 0.3811], ["Se", "8f", 0.1496, 0.4557, 0.2097], ["Se", "8f", 0.1953, 0.2238, 0.083]], "relaxed_in": "r²SCAN+rVV10", "starting_structure": "a calculated one from the Materials Project"}, "ground_state": {"method": "r²SCAN+rVV10", "program": "dft", "energy_above_hull_meV_per_atom": 0, "band_gap_eV": 1.52, "band_gap_with_spin_orbit_eV": 1.32, "magnetic_order": "none"}, "notes_on_the_results": {"notes": ["The remaining notes are on the crystal's structure and ground state.", "The ground state's band edges weren't searched for again with spin–orbit coupling, so its gap with that may be too wide."]}, "run_times": {"this_property": ["HSE06 single point with band energies, 2 runs (36 atoms, 9 k-points): 64 s (bands at 2 k-points) and 76 s (bands at 7 k-points) on 32 vCPUs (Intel Xeon).", "HSE06+SOC single point with band energies (36 atoms, 9 k-points, bands at 2 k-points): 11 min on 32 vCPUs (Intel Xeon).", "Together these used 6.9 vCPU-hours."]}}